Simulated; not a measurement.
{"formula": "C18H18Br2N2O2", "space_group": "P-1", "property": "refractive index and optical absorption", "method": {"name": "r²SCAN+rVV10 by independent particles, moved to HSE06's gap, without excitons, local fields, phonons or spin–orbit coupling", "program": "dft", "known_error": "In our tests on three crystals of molecules or rare-gas atoms the refractive index was 6 to 9% too high, partly because their relaxed cells are denser than the measured ones."}, "notes": ["Local fields, which are strong in a molecule or a molecular ion, would lower the index most along its bonds, and can halve the birefringence, though they hardly changed a carbonate's.", "The onsets rest on HSE06's gap, which is too narrow in such crystals, and leave out excitons, which lower a real edge and so take back much of that error, or reverse it. In our two tests, that gap lay 0.3 and 0.4 eV above the measured edge of absorption.", "The remaining notes are on the crystal's structure and ground state.", "In a crystal of molecules, the gap in r²SCAN+rVV10 was typically 35 to 45% narrower than by G₀W₀ in our tests."], "values": {"refractive_index_at_long_wavelengths": 1.78, "electronic_permittivity": 3.18, "refractive_index_at_589_nm": 1.83, "refractive_index_at_589_nm_by_polarisation": {"at 32° from b": 1.57, "at 26° from a": 1.86, "at 20° from c": 2.03}, "birefringence_at_long_wavelengths": 0.402, "birefringence_at_589_nm": 0.458, "abbe_number": 23, "onset_of_direct_absorption_at_1_per_μm_eV": 4.44, "onset_above_band_gap_eV": 0.02, "onset_of_direct_absorption_at_10_per_μm_eV": 4.62, "direct_absorption_at_589_nm_per_μm": 0, "efficiency_of_an_ideal_solar_cell_0.5_μm_thick_by_direct_absorption_percent": 0.0}, "structure": {"cell": {"a": 5.001, "b": 8.162, "c": 10.482, "alpha": 95.71, "beta": 100.63, "gamma": 94.23}, "sites": [["C", "2i", 0.0228, 0.2395, 0.0226], ["C", "2i", 0.0578, 0.8343, 0.7646], ["C", "2i", 0.0728, 0.9899, 0.5687], ["C", "2i", 0.0909, 0.1314, 0.3675], ["C", "2i", 0.1184, 0.392, 0.847], ["C", "2i", 0.135, 0.671, 0.2263], ["C", "2i", 0.1962, 0.3459, 0.9715], ["C", "2i", 0.2257, 0.8273, 0.0551], ["C", "2i", 0.3049, 0.7828, 0.1797], ["H", "2i", 0.108, 0.1105, 0.628], ["H", "2i", 0.1319, 0.2504, 0.4294], ["H", "2i", 0.2505, 0.4775, 0.8084], ["H", "2i", 0.2733, 0.9461, 0.5658], ["H", "2i", 0.2902, 0.0892, 0.3592], ["H", "2i", 0.3126, 0.2019, 0.1827], ["H", "2i", 0.358, 0.9139, 0.0184], ["H", "2i", 0.3919, 0.3943, 0.0312], ["H", "2i", 0.4981, 0.8355, 0.2391], ["O", "2i", 0.3087, 0.8347, 0.7912], ["N", "2i", 0.1075, 0.201, 0.1505], ["Br", "2i", 0.2559, 0.6026, 0.3942]], "relaxed_in": "r²SCAN+rVV10", "starting_structure": "a measured one from the Crystallography Open Database"}, "ground_state": {"method": "r²SCAN+rVV10", "program": "dft", "energy_above_hull_meV_per_atom": 215, "magnetic_order": "none"}, "notes_on_the_results": {"notes": ["Every transition is moved up by 0.80 eV, which makes the least direct gap 4.44 eV, as in HSE06. That is also its band gap, to within 0.02 eV.", "The transition across r²SCAN+rVV10's least direct gap, at Γ, is weak: its Kane energy 2|p|²/m is 0.74 eV, as a mean over polarisations. The first transition at that point whose mean Kane energy is 1 eV or more lies 0.47 eV higher.", "Some polarisation reaches 1 per μm at 4.44 eV, and at 4.77 eV all of them do, a spread of 0.33 eV. The first polarisation lies at 45° from c and the last at 32° from b, 83° apart.", "Up to 11 eV, the mean ε₂, smoothed by 0.1 eV, has peaks of 4.4 at 5.0 eV, 2.9 at 6.2 eV, 1.5 at 8.0 eV and 2.5 at 9.0 eV.", "The remaining notes are on the crystal's structure and ground state.", "Its volume ends 7% smaller than in the measured structure from which it began. The calculation leaves out thermal and zero-point expansion."]}, "run_times": {"this_property": ["HSE06 single point with band energies (42 atoms, 16 k-points, bands at 4 k-points): 41 s on 16 vCPUs (Intel Xeon).", "r²SCAN+rVV10 single point with independent-particle optics (42 atoms, 54 k-points, 165 bands, k·p interpolation between the k-points): 53 s on 16 vCPUs (Intel Xeon).", "r²SCAN+rVV10 single point with independent-particle optics (42 atoms, 54 k-points, 1 k-point for the optics, 64 empty bands): 29 s on 16 vCPUs (Intel Xeon).", "Together these used 33 vCPU-minutes."]}}